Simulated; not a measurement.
{"title": "Selective deposition: binding and first reactions of Ru(acac)₂(CO)₂ [bis(acetylacetonato)dicarbonylruthenium] on bare cubic TaN(100), distorted", "notation": "A star marks what is bound to the surface. acac is acetylacetonato and CO is carbonyl.", "series": [{"series": "Selective deposition: Ru(acac)₂(CO)₂ [bis(acetylacetonato)dicarbonylruthenium] on each surface", "what_changes": "the surface"}, {"series": "Selective deposition: each precursor on bare cubic TaN(100), distorted", "what_changes": "the precursor"}], "method": {"slab": "The slab was cut from the bulk crystal, with 3 atomic layers. The lowest is held at the bulk's places. The best arrangements from annealing with the learned potential PET-MAD-S were at most 0.01 eV lower in DFT. For this record DFT relaxed all but the 32 held atoms of the slab's 96 (Ta₄₈N₄₈), in a periodic cell of 12.41 by 12.41 Å at 90° (1.54 nm²) that is 27.5 Å high.", "dft": "Plane-wave PAW DFT, with a cutoff of 540 eV (around which the plane waves fade out), a 3×3 mesh of k-points centred on Γ, Gaussian smearing of 0.2 eV and a dipole correction. Each gas is one molecule in a box, at the same cutoff. Structures were converged on r²SCAN+rVV10's own forces, to 0.03 eV/Å unless a doubt says otherwise, by our optimiser, in which a learned potential only chooses the next point. Each energy is then a single point with a search for lower electronic states, magnetic ones included. The values in optB88-vdW, rev-vdW-DF2 and RPBE are such single points on r²SCAN+rVV10's structures, and not those methods' own minima or saddles. RPBE has no dispersion term, so can put a state that dispersion binds, as it does a large adsorbed molecule, far too high.", "search_for_poses": "Poses of the whole molecule were proposed by the learned potential PET-MAD-S 1.6.0 and another learned potential, from 240 starts and by brief heating. DFT relaxed 7 of the lowest. The bound state is the lowest that stayed whole, of those and of the reactions' own starts, and a lower one may exist.", "search_for_reactions": "The sorts of reaction were chosen by rule, from the molecule's groups and the face's sites. Each was searched with the potential PET-MAD (PET-MAD-S 1.6, learned from r²SCAN without spin), with D3(BJ) added, from many docked starts at a few sites of each kind and from the lowest poses, by climbing from half-made bonds and by driving them. It would flatten this face, so its forces on the face's atoms were shifted to vanish at DFT's structure. DFT followed the likeliest paths of the likeliest sorts, going by their tops and by how firmly their products are held. A product is its own path's, and a lower one may lie at another site. A saddle has a negative curvature in DFT, and was followed down on both sides. No barrier was searched for between the gas, the bound state and a path's own start. A lower path, or another reaction altogether, may exist.", "warnings": "The optimiser's points go through the program's interface for dynamics, which can warn of a trajectory's energy whenever the search jumps to an unrelated structure. A real change of electronic state at a given structure shows against its single point, and is then listed as a doubt.", "states": "All of these are r²SCAN+rVV10's, unless a key names another method. An atom's number is its place in the cell, and a bonded neighbour is any atom within about 1.3 times the sum of the covalent radii, which at a saddle can be a mere contact. Energies count from the surface before the step, with any arriving gas far away. An imaginary wavenumber is from DFT's curvature along a direction that the optimiser's model gave, so its size is a lower limit. Atoms' moments are Hirshfeld's. Where a molecule has no bound empty level, its LUMO is a state of its box. A d band's centre is taken from 10 eV below the Fermi level to 5 eV above. The dipole is the whole cell's, and is positive where its positive end is on top. Lists of vibrations hold the other atoms still, and so can give a smaller imaginary one. Positions are those of the molecule and the atoms that hold it, with the vacuum along +z."}, "known_errors": ["This method's transition states missed our check against measurements: r²SCAN+rVV10 put 18 of 19, mostly of small molecules on silicon and metals, lower against the gas than experiments do, and was off by 0.38 eV on average (76% of their mean size, or 3.7 decades in a rate at 250 °C), and rev-vdW-DF2 by 0.30 eV (59%). A second check judged r²SCAN+rVV10's mean errors by pass marks that we fixed beforehand. Its measurements are mostly of small molecules, and its desorptions mostly of weakly bound ones, near 200 K. The 55 free-energy barriers to desorption from metals were 22% off, mostly too high, which passes, but is no better than guessing one value for all (rev-vdW-DF2 was 30% off, mostly too low, and misses). Without Au and Ag r²SCAN+rVV10's error is 32%, which would miss. The 31 on bare oxides and graphite were 18% off, which passes (rev-vdW-DF2 was 29% off, and misses). The 20 prefactors of desorption were 1.5 decades off, mostly too high, which only just passes, but is no better than guessing one value for all. The 16 free-energy barriers to a first reaction on metals were 26% off, mostly too low, which misses (rev-vdW-DF2 was 26% off, mostly too low, and misses). The 14 free-energy barriers to a layer's decomposition on metals were 51% off, mostly too high, which misses, and is no better than guessing one value for all (rev-vdW-DF2 was 50% off, and misses). The worst was four times too high, in a perfect layer that left its fragments no free site, and 3 more layers gave no value. The 10 chances that a precursor reacts at a collision were 4.2 decades off, too high in 8, which misses, and is no better than guessing one value for all (rev-vdW-DF2 was 4.0 decades off, too high in 8, and misses). About half of those references are our estimates from the dose that saturates a face, whereas the calculation is for its best site. The 12 chances that H₂ or CH₄ reacts at a collision with a metal were 1.6 decades off, too high in 12, which passes (rev-vdW-DF2 was 1.0 decades off, too high in 10, and passes). The 43 full layers' densities were 27% off, which misses. On metals the outcome was right for 42 of 43 molecules that react on heating, and 18 of 27 that leave whole, which misses. Another 5 of its slowest cases hadn't ended. No rate was checked for a precursor of Mo, Ru or Hf, on a native oxide, or for any precursor on a layer.", "In r²SCAN+rVV10, 39 bound states moved by 0.02 eV on average (1% of the binding), and by 0.2 eV at most. The tops of 34 fastest reactions moved by 0.11 eV (11% of the barrier): four were lower by 0.1 to 0.5 eV, and three were higher, the worst by 0.8 and 1.2 eV. Once a slower reaction's top fell by 0.5 eV, which made it the fastest. Both searches share their potentials and their rules for sites, so they can miss the same path.", "Outside the rates, energies are electronic ones, extrapolated to no smearing, with no zero-point, thermal or entropy terms and no spin–orbit coupling. They hold for this slab and coverage, and the slab's size wasn't varied for this case.", "The face is one ideal slab, without steps, defects or impurities other than any that its description names, and it carries one such molecule in each cell.", "These are calculated steps on ideal slabs, and no forecast of whether or where a film grows, even where the methods agree. A rule that we built on such steps called 22 of 50 published cases of selective deposition rightly (44%), where always saying “no selectivity” gets 25.", "The TaN(100) slab isn't in its lowest form. The values here count from the slab as it was prepared, unless they say otherwise. We didn't test whether a state has taken a lower form.", "Our TaN(100) has only three planes, which may be too few. "], "doubts": ["Real cubic TaN has vacancies. This perfect, thin slab distorts, which lifts one top N in four and lowers the energy by about 0.17 eV for each top Ta. That pattern is this cell's, not a measured one, and an adsorbate can change it.", "Some of these results are doubtful; see the notes after them."], "binding": {"value": {"quantity": "adsorption energy, which is negative where it binds. With its sign turned it's the barrier to desorption, if none lies in the way of adsorption", "eV": {"optB88-vdW": -4.36, "rev-vdW-DF2": -4.0, "RPBE": -0.88}}, "relaxed_poses_above_the_lowest_in_r²SCAN+rVV10_eV": "0.00 (it reacted), 1.11, 1.29 (it reacted), 1.34 (it reacted), 1.48, 1.50, 1.52. These are the relaxations' own energies, before any search for a lower magnetic state.", "held_by": "4 bonds between its O and the face's Ta and 1 bond between its C and the face's Ta", "shortest_distances_Å": {"its O to the face's Ta": 2.02, "its C to the face's Ta": 2.57}, "its_most_stretched_bond": "Ru–O, by 82%", "states": {"the surface alone": {"bonded_neighbours_Å": {"Ta66": "N50 2.13, N81 2.15, N82 2.21, N93 2.26, N94 2.31", "Ta70": "N54 2.12, N81 2.15, N82 2.19, N85 2.20, N86 2.38"}, "bader_charges_e": {"Ta66": 1.81, "Ta70": 1.83}, "moments_muB": {"cell": 0.01, "Ta66": 0.03, "Ta70": -0.02}, "work_function_eV": 3.34, "d_band_centres_from_the_fermi_level_eV": {"Ta66": -0.01, "Ta70": -0.02}, "dipole_e_Å": 0.37}, "the free molecule": {"bonded_neighbours_Å": {"Ru97": "C128 1.86, C126 1.86, O114 2.05, O104 2.05, O118 2.06, O100 2.06", "O100": "C99 1.27, Ru97 2.06", "O118": "C116 1.27, Ru97 2.06"}, "bader_charges_e": {"Ru97": 1.44, "O100": -1.18, "O118": -1.18}, "homo_lumo_gap_eV": {"r²SCAN+rVV10": 3.42}}, "the bound molecule": {"bonded_neighbours_Å": {"Ta66": "O100 2.02, N82 2.23, N94 2.24, N81 2.25, N50 2.26, N93 2.29", "Ta70": "O118 2.11, N82 2.12, N54 2.22, N81 2.23, N85 2.27, N86 2.34", "Ru97": "C128 1.79, C126 1.89, O114 2.09, O104 2.20", "O100": "C99 1.30, Ta66 2.02", "O118": "C116 1.30, Ta70 2.11"}, "bader_charges_e": {"Ta66": 2.08, "Ta70": 2.09, "Ru97": 0.93, "O100": -1.25, "O118": -1.26, "sum over the atoms from the gas": -1.79}, "moments_muB": {"cell": 0.39, "Ta66": 0.04, "Ta70": 0.0, "Ru97": 0.06, "O100": 0.04, "O118": 0.0}, "work_function_eV": 3.47, "dipole_e_Å": 0.14}}, "vibrations": {"method": "r²SCAN+rVV10, harmonic, with imaginary wavenumbers written as negative", "moving_atoms": "C12H14O6Ru", "zero_point_energy_less_the_reactants_eV": -0.11, "wavenumbers_per_cm": [3180, 3167, 3135, 3130, 3120, 3118, 3080, 3071, 3045, 3023, 2993, 2988, 2960, 2915, 1973, 1625, 1574, 1544, 1518, 1482, 1466, 1463, 1462, 1456, 1450, 1447, 1444, 1396, 1383, 1375, 1372, 1365, 1350, 1337, 1267, 1254, 1201, 1175, 1042, 1038, 1032, 1021, 1021, 1020, 1007, 1006, 950, 940, 939, 914, 829, 794, 667, 636, 631, 623, 596, 585, 566, 546, 537, 529, 487, 476, 461, 448, 427, 403, 393, 377, 350, 310, 292, 259, 234, 228, 217, 200, 198, 188, 183, 166, 164, 155, 151, 142, 131, 121, 113, 106, 96, 92, 81, 70, 69, 55, 52, 49, 41]}}, "notes_on_the_binding": ["In optB88-vdW the atoms' moments differ much from r²SCAN+rVV10's in the surface alone and the bound molecule.", "In rev-vdW-DF2 the atoms' moments differ much from r²SCAN+rVV10's in the surface alone and the bound molecule.", "In RPBE the atoms' moments differ much from r²SCAN+rVV10's in the surface alone and the bound molecule."], "reactions": [{"sort": "scission of its Ru–acac bond", "equation": "Ru(acac)₂(CO)₂ → Ru(acac)(CO)₂* + acac*", "outcome": "All the structures that it had calculated, on any proposed path, were then linked to their near neighbours. The top that is given is the highest structure on the lowest such chain from the whole molecule to a product of this sort, perhaps at another site. That product is the one given on the surface. Any doubts or notes on a saddle or a path are the first search's.", "doubts": ["Its top is the highest structure on the lowest way through all that DFT's search calculated, and may be no true saddle.", "Some of these results are doubtful; see the notes after them."], "values": [{"quantity": "barrier, from the bound molecule to the approximate top", "eV": {"optB88-vdW": 0.01, "rev-vdW-DF2": 0.05, "RPBE": -0.14}}, {"quantity": "energy of the approximate top, from the reactants apart", "eV": {"r²SCAN+rVV10": -4.71, "optB88-vdW": -4.35, "rev-vdW-DF2": -3.96, "RPBE": -1.02}, "agreement": "The slab's 3 methods with dispersion agree on the sign, and span 0.75 eV, or 16% of r²SCAN+rVV10's value. RPBE, without dispersion, has the same sign as r²SCAN+rVV10."}, {"quantity": "reaction energy with all the products on the surface, from the reactants apart", "eV": {"r²SCAN+rVV10": -7.04, "optB88-vdW": -6.47, "rev-vdW-DF2": -6.13, "RPBE": -2.75}, "agreement": "The slab's 3 methods with dispersion agree on the sign, and span 0.91 eV, or 13% of r²SCAN+rVV10's value. RPBE, without dispersion, has the same sign as r²SCAN+rVV10."}], "notes": ["In the potential, 2 of the 12 paths that were found reached the product with no saddle.", "In optB88-vdW the atoms' moments differ much from r²SCAN+rVV10's in the surface before the step, the path's start, the saddle, the path's end, the approximate top and the products together on the surface.", "In rev-vdW-DF2 the atoms' moments differ much from r²SCAN+rVV10's in the surface before the step, the path's start, the saddle, the path's end, the approximate top and the products together on the surface.", "In RPBE the atoms' moments differ much from r²SCAN+rVV10's in the surface before the step, the path's start, the saddle, the path's end, the approximate top and the products together on the surface."], "states": [{"state": "the approximate top", "lengths_Å": {"Ru97–O100": 4.0, "Ru97–O104": 2.7, "O104–Ta74": 2.07}, "bonded_neighbours_Å": {"Ta74": "O104 2.07, N90 2.15, N89 2.18, N86 2.23, N58 2.24, N85 2.35", "Ru97": "C128 1.78, C126 1.91, O114 2.11", "O100": "C99 1.29, Ta78 2.03", "O104": "C102 1.30, Ta74 2.07"}, "bader_charges_e": {"Ta74": 2.1, "Ru97": 0.78, "O100": -1.26, "O104": -1.25}, "moments_muB": {"cell": 1.35, "Ta74": 0.02, "Ru97": 0.49, "O100": 0.02, "O104": 0.01}, "dipole_e_Å": 0.13}, {"state": "the products together on the surface", "bonded_neighbours_Å": {"Ta74": "O104 2.02, N90 2.17, N89 2.20, N86 2.23, N58 2.26, N85 2.33", "Ru97": "C128 1.82, C126 1.86, C113 2.11, O114 2.13, Ta75 2.68", "O100": "C99 1.28, Ta78 2.04", "O104": "C102 1.28, Ta74 2.02"}, "bader_charges_e": {"Ta74": 2.12, "Ru97": 0.57, "O100": -1.26, "O104": -1.26}, "moments_muB": {"cell": 0.78, "Ta74": 0.0, "Ru97": 0.0, "O100": 0.0, "O104": 0.0}, "work_function_eV": 3.22, "dipole_e_Å": 0.36}], "vibrations_at_its_top": {"method": "r²SCAN+rVV10, harmonic, with imaginary wavenumbers written as negative", "moving_atoms": "C12H14O6Ru", "zero_point_energy_less_the_reactants_eV": -0.16, "wavenumbers_per_cm": [3178, 3174, 3133, 3130, 3128, 3119, 3070, 3061, 3057, 3042, 3002, 2996, 2989, 2841, 1950, 1584, 1553, 1546, 1490, 1486, 1467, 1457, 1453, 1452, 1448, 1441, 1426, 1415, 1374, 1373, 1370, 1366, 1360, 1343, 1267, 1258, 1207, 1191, 1040, 1035, 1033, 1028, 1027, 1020, 1013, 1002, 954, 945, 934, 931, 822, 811, 648, 637, 626, 614, 596, 577, 540, 533, 523, 512, 501, 457, 437, 434, 421, 392, 385, 376, 305, 289, 256, 246, 228, 216, 201, 193, 187, 182, 163, 152, 148, 139, 127, 115, 108, 106, 100, 89, 76, 73, 63, 58, 52, 45, 38, 34, -82]}, "positions_Å": {"the approximate top": "N58 10.79 7.62 8.10; Ta71 7.71 10.92 10.32; Ta74 10.97 7.83 10.32; Ta75 10.81 10.82 10.28; Ta78 13.87 7.78 10.33; Ta79 13.93 10.90 10.28; N85 9.29 6.18 10.35; N86 9.24 9.23 10.29; N89 12.37 6.16 10.50; N90 12.45 9.39 10.45; Ru97 11.30 10.66 12.99; C98 14.81 6.40 14.10; C99 13.62 6.94 13.37; O100 13.90 7.68 12.35; C101 12.33 6.66 13.83; C102 11.12 7.20 13.38; C103 9.84 6.94 14.10; O104 11.03 8.03 12.39; H105 15.38 7.24 14.52; H106 15.47 5.90 13.39; H107 14.54 5.72 14.90; H108 12.27 6.02 14.70; H109 9.09 6.57 13.39; H110 9.96 6.24 14.92; H111 9.47 7.90 14.48; C112 12.24 14.65 14.32; C113 12.54 13.31 13.73; O114 11.56 12.75 13.14; C115 13.84 12.76 13.87; C116 14.34 11.63 13.26; C117 15.72 11.14 13.55; O118 13.66 10.93 12.39; H119 13.09 15.05 14.88; H120 11.99 15.35 13.52; H121 11.37 14.58 14.98; H122 14.51 13.29 14.54; H123 16.16 11.61 14.42; H124 15.70 10.05 13.66; H125 16.38 11.35 12.68; C126 11.56 10.17 14.82; O127 11.44 9.79 15.91; C128 9.57 10.75 12.57; O129 8.35 10.85 12.45"}, "notes_on_the_results": {"doubts": ["At the path's start Ru97–O104 parted already. No saddle was located for that, and one may lie higher.", "The single point of the surface before the step has a force of 0.10 eV/Å, where the run that made its structure had 0.03. That run had no spin, and the single point has moments.", "The single point of the path's start has a force of 0.20 eV/Å, where the run that made its structure had 0.02. That run had no spin, and the single point has moments.", "The single point of the saddle, whose energy is the one used, lies 0.06 eV below the run that made its structure, so the two are probably in different electronic states.", "The single point of the path's end has a force of 0.20 eV/Å, where the run that made its structure had 0.03. That run had no spin, and the single point has moments.", "The program warned of the electronic state or energy of the path's end (changed order).", "The single point of the approximate top, whose energy is the one used, lies 0.09 eV below the run that made its structure, so the two are probably in different electronic states.", "The single point of the products together on the surface has a force of 0.19 eV/Å, where the run that made its structure had 0.02. That run had no spin, and the single point has moments."]}}, {"sort": "scission of one of its C–H bonds at the face's N", "equation": "Ru(acac)₂(CO)₂ → C₁₂H₁₃O₆Ru* + H*, by C–H scission, with the H going to the face's N", "reacting_bonds": {"where_the_path's_search_began": "at a C bonded to one C and three H, with the molecule's H brought to an N atom bonded to five Ta, and its C to a Ta atom bonded to five N", "bonds_to_form": ["H111–N86"], "bonds_to_break": ["C103–H111"], "pairs_that_the_search_drew_together": ["C103–Ta71"]}, "outcome": "One saddle was found on the path.", "doubts": ["Some of these results are doubtful; see the notes after them."], "values": [{"quantity": "barrier, from the bound molecule to the highest saddle", "eV": {"optB88-vdW": 1.5, "rev-vdW-DF2": 1.32, "RPBE": 1.21}}, {"quantity": "energy of the highest saddle, from the reactants apart", "eV": {"optB88-vdW": -2.85, "rev-vdW-DF2": -2.69, "RPBE": 0.33}}, {"quantity": "reaction energy with all the products on the surface, from the reactants apart", "eV": {"r²SCAN+rVV10": -4.02, "optB88-vdW": -3.49, "rev-vdW-DF2": -3.18, "RPBE": 0.16}, "agreement": "The slab's 3 methods with dispersion agree on the sign, and span 0.84 eV, or 21% of r²SCAN+rVV10's value. RPBE, without dispersion, has the opposite sign to r²SCAN+rVV10."}], "notes": ["In optB88-vdW the atoms' moments differ much from r²SCAN+rVV10's in the surface before the step, the path's start, the saddle and the path's end.", "In rev-vdW-DF2 the atoms' moments differ much from r²SCAN+rVV10's in the surface before the step, the path's start, the saddle and the path's end.", "In RPBE the atoms' moments differ much from r²SCAN+rVV10's in the surface before the step, the path's start, the saddle and the path's end."], "states": [{"state": "the saddle", "is": "a saddle", "lengths_Å": {"H111–N86": 1.26, "C103–H111": 1.48, "C103–Ta71": 2.52}, "angles_deg": {"C103–H111–N86": 169}, "imaginary_wavenumber_per_cm": 1240, "bonded_neighbours_Å": {"Ta71": "H111 2.10, N83 2.16, N55 2.16, N82 2.20, N87 2.21, N86 2.41, C103 2.52", "N86": "H111 1.26, Ta74 2.21, Ta75 2.25, Ta43 2.28, Ta70 2.39, Ta71 2.41", "C103": "H110 1.09, H109 1.10, C102 1.48, Ta71 2.52", "H111": "N86 1.26, Ta71 2.10"}, "bader_charges_e": {"N86": -1.74, "C103": -0.37, "H111": 0.35, "sum over the atoms from the gas": -1.59}, "moments_muB": {"cell": 1.59, "Ta71": 0.0, "N86": 0.0, "C103": 0.0, "H111": 0.0}, "work_function_eV": 2.83, "dipole_e_Å": 0.75, "other_bonds_since_the_reactants": "Ta65–O118, Ta69–Ru97, Ta70–O104, Ta72–O129 and Ta73–O127 formed, and Ru97–O104 and Ru97–O118 parted"}, {"state": "the path's end", "is": "a minimum", "energy_eV": -4.02, "lengths_Å": {"H111–N86": 1.03, "C103–H111": 2.61, "C103–Ta71": 2.37}, "bonded_neighbours_Å": {"Ta71": "N83 2.13, N82 2.19, N87 2.23, N55 2.23, N86 2.35, C103 2.37", "N86": "H111 1.03, Ta43 2.24, Ta71 2.35, Ta70 2.38, Ta75 2.46, Ta74 2.49", "C103": "H110 1.09, H109 1.09, C102 1.45, Ta71 2.37", "H111": "N86 1.03"}, "bader_charges_e": {"Ta71": 2.0, "N86": -1.67, "C103": -0.32, "H111": 0.37, "sum over the atoms from the gas": -1.65}, "moments_muB": {"cell": 0.22, "Ta71": 0.0, "N86": 0.0, "C103": 0.0, "H111": 0.0}, "work_function_eV": 3.1, "dipole_e_Å": 0.51, "other_bonds_since_the_reactants": "Ta65–O118, Ta69–Ru97, Ta70–O104, Ta72–O129 and Ta73–O127 formed, and Ru97–O104 and Ru97–O118 parted"}], "notes_on_the_results": {"doubts": ["The single point of the surface before the step has a force of 0.10 eV/Å, where the run that made its structure had 0.03. That run had no spin, and the single point has moments.", "The single point of the path's start has a force of 0.18 eV/Å, where the run that made its structure had 0.02. That run had no spin, and the single point has moments.", "The single point of the saddle has a force of 0.18 eV/Å, where the run that made its structure had 0.02. That run had no spin, and the single point has moments.", "The single point of the path's end has a force of 0.18 eV/Å, where the run that made its structure had 0.02. That run had no spin, and the single point has moments."]}}], "other_sorts_that_were_searched": [{"sort": "scission of its Ru–CO bond", "equation": "Ru(acac)₂(CO)₂ → Ru(acac)₂(CO)* + CO*", "outcome": "The potential ranked it behind those above, so DFT didn't follow it."}, {"sort": "scission of one of its C–H bonds on the face's metal atoms", "equation": "Ru(acac)₂(CO)₂ → C₁₂H₁₃O₆Ru* + H*, by C–H scission, on the face's metal atoms", "outcome": "The potential ranked it behind those above, so DFT didn't follow it."}, {"sort": "a reaction in which its C bonds to the face's N", "equation": "Ru(acac)₂(CO)₂ → RuC₁₂H₁₄O₆*, with new covalent bonds", "outcome": "A proposed pose had this reaction, but DFT found no way to it from the gas."}], "rates": {"about": "Rates are by transition-state theory, from each named method's energies on r²SCAN+rVV10's structures, with a value for each temperature. The spread is the range of the methods' logarithms. rev-vdW-DF2 and optB88-vdW are close kin, so their agreement shows little. Gases are ideal, with their translation, rigid rotation, symmetry number and spin. Calculated vibrations are r²SCAN+rVV10's harmonic ones, of the whole molecule and of the surface's light atoms that it engages. A small imaginary one counts as real, and any under 50 cm⁻¹ is raised to that. Estimated vibrations come from a rule of ours, which turns a gas's rigid motions into soft vibrations and is fitted to calculated ones, so their prefactors are only typical ones. On 919 calculated states, most of them outside that fit, it misses the free energy's thermal part by 12% on average (about 13-fold in a rate at 280 °C), and by far more with bulky ligands, so it's shifted to match a like calculated state where there is one. Every site is taken to cover 0.2 nm², to match the calculated one, to ignore its neighbours and to trap each molecule that strikes it while it's empty. Desorption follows from that by detailed balance. “At once” marks a constant over kT/h, about 10¹³ s⁻¹, where this theory fails and no spread is given. A reaction's rate is how fast an unreacted site is converted for good, if that were its only reaction. A product can fall back until its by-product leaves, or until a further step uses it up, which is assumed to take a second. Only the time that a site spends unreacted is counted, so a rate can exceed that step's. The rate includes the wait for a molecule, so it can't exceed the collisions, and methods that all reach that limit may still differ on the barrier. Tunnelling, other conformers and a weakly bound molecule's free gliding are left out, so the spread isn't the whole error. These are single steps on an ideal face, and not rates of growth.", "celsius": [150, 250, 350, 450], "gas_pressure_Pa": 10, "log10_collisions_with_a_site_per_second": [4.1, 4.1, 4.0, 4.0], "the_whole_molecule": {"vibrations": "calculated", "entropy_of_adsorption_J_per_mol_K_at_250_C_and_1_bar": -239, "desorption": {"log10_prefactor_per_second_at_250_C": 20.4, "log10_rate_constant_per_second": {"rev-vdW-DF2": [-27.6, -18.4, -12.2, -7.8], "optB88-vdW": [-31.8, -21.8, -15.1, -10.2]}}, "log10_share_of_sites_taken_if_it_did_not_react": {"r²SCAN+rVV10": [0.0, 0.0, 0.0, 0.0], "rev-vdW-DF2": [0.0, 0.0, 0.0, 0.0], "optB88-vdW": [0.0, 0.0, 0.0, 0.0], "spread": [0.0, 0.0, 0.0, 0.0]}}, "reactions": [{"equation": "Ru(acac)₂(CO)₂ → Ru(acac)(CO)₂* + acac*", "note": "An approximate top stands in for its transition state, so its rate is rough.", "vibrations": "calculated", "over_its_transition_state_from_the_bound_molecule": {"log10_prefactor_per_second_at_250_C": 13.8, "log10_rate_constant_per_second": {"r²SCAN+rVV10": ["at once", "at once"], "rev-vdW-DF2": ["at once", "at once", "at once", "at once"], "optB88-vdW": ["at once", "at once", "at once", "at once"]}}, "log10_reverse_rate_constant_per_second": {"r²SCAN+rVV10": [-12.5, -7.2, -3.6], "rev-vdW-DF2": [-10.6, -5.7, -2.3, 0.1], "optB88-vdW": [-10.0, -5.2, 0.5]}, "log10_chance_that_a_colliding_molecule_reacts_before_it_leaves": {"r²SCAN+rVV10": [0.0, 0.0, 0.0, 0.0], "rev-vdW-DF2": [0.0, 0.0, 0.0, 0.0], "optB88-vdW": [0.0, 0.0, 0.0, 0.0], "spread": [0.0, 0.0, 0.0, 0.0]}, "log10_rate_per_site_per_second_if_it_were_the_only_reaction": {"r²SCAN+rVV10": [4.1, 4.1, 4.0, 4.0], "rev-vdW-DF2": [4.1, 4.1, 4.0, 4.0], "optB88-vdW": [4.1, 4.1, 4.0, 4.0], "spread": [0.0, 0.0, 0.0, 0.0]}}]}, "notes_on_the_results": {"doubts": ["The bound molecule has a bond far longer than in the gas (Ru–O, by 82%), so it's only loosely called whole. Its binding, and the barriers that count from it, are those of a molecule that has already opened or partly come apart.", "The single point of the surface alone has a force of 0.10 eV/Å, where the run that made its structure had 0.03. That run had no spin, and the single point has moments.", "The single point of the bound molecule has a force of 0.54 eV/Å, where the run that made its structure had 0.03. That run had no spin, and the single point has moments."]}, "run_times": ["placing of the adsorbate's starts, by geometry alone: 9 s on 4 vCPUs (Intel Xeon).", "relaxations with a learned potential, and not DFT, 2 runs (129 atoms): 4 to 61 s each on one shared H100.", "anneals by molecular dynamics, and relaxations with a learned potential, and not DFT, 4 runs (129 atoms): 34 to 83 s each on one shared H100.", "search for poses with the learned potential PET-MAD-S 1.6.0 and D3 (129 atoms): 1,697 s on 16 vCPUs (Intel Xeon).", "r²SCAN+rVV10 relaxation, with the learned potential PET-MAD choosing the steps, 14 runs (96 to 129 atoms): 387 to 10,344 s each on 16 vCPUs (AMD EPYC, Intel Xeon).", "r²SCAN+rVV10 single point, with a search for lower electronic states, 17 runs (96 to 129 atoms): 3,097 to 17,413 s each on 32 vCPUs (AMD EPYC, Intel Xeon).", "r²SCAN+rVV10 relaxation of a molecule in the DFT code, with the learned potential PET-MAD choosing the steps (33 atoms): 293 s on 16 vCPUs (AMD EPYC).", "r²SCAN+rVV10 single point of a molecule in the DFT code, with a search for lower electronic states (33 atoms): 55 s on 16 vCPUs (AMD EPYC).", "search for the step's paths with the learned potential PET-MAD and D3(BJ), 4 runs (129 atoms): 4,208 to 4,902 s each on 32 vCPUs (AMD EPYC).", "r²SCAN+rVV10 search for saddles and their ends in the DFT code, with the learned potential PET-MAD choosing the steps, 4 runs (129 atoms): 2,895 to 12,020 s each on 32 vCPUs (AMD EPYC, Intel Xeon).", "r²SCAN+rVV10 single point, with a search for lower electronic states, 2 runs (129 atoms): 3,303 to 4,078 s each on 60 vCPUs (AMD EPYC).", "rev-vdW-DF2 single point of a molecule in the DFT code, with a search for lower electronic states (33 atoms): 26 s on 16 vCPUs (AMD EPYC).", "optB88-vdW single point of a molecule in the DFT code, with a search for lower electronic states (33 atoms): 89 s on 16 vCPUs (Intel Xeon).", "RPBE single point of a molecule in the DFT code, with a search for lower electronic states (33 atoms): 62 s on 16 vCPUs (Intel Xeon).", "rev-vdW-DF2 single point, with a search for lower electronic states, 8 runs (96 to 129 atoms): 500 to 1,146 s each on 32 vCPUs (AMD EPYC, Intel Xeon).", "optB88-vdW single point, with a search for lower electronic states, 8 runs (96 to 129 atoms): 578 to 1,770 s each on 32 vCPUs (AMD EPYC, Intel Xeon).", "RPBE single point, with a search for lower electronic states, 8 runs (96 to 129 atoms): 717 to 3,278 s each on 32 vCPUs (AMD EPYC, Intel Xeon).", "rev-vdW-DF2 single points on 3 structures in the DFT code, with a search for lower electronic states (129 atoms): 2,098 s on 32 vCPUs (AMD EPYC).", "optB88-vdW single points on 3 structures in the DFT code, with a search for lower electronic states (129 atoms): 1,746 s on 32 vCPUs (AMD EPYC).", "RPBE single points on 3 structures in the DFT code, with a search for lower electronic states (129 atoms): 20,880 s on 32 vCPUs (Intel Xeon).", "r²SCAN+rVV10 search for saddles and their ends in the DFT code, with the learned potential PET-MAD choosing the steps (129 atoms): 54,072 s on 16 vCPUs (Intel Xeon).", "r²SCAN+rVV10 force constants by finite differences in the DFT code, 56 runs (33 to 129 atoms): 1,691 to 6,593 s each on 16 vCPUs (AMD EPYC, Intel Xeon)."]}